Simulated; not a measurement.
{"formula": "BaGa2SiS6", "space_group": "P1", "property": "piezoelectric response", "method": {"name": "r²SCAN, from the Berry phases and stresses of strained cells, the Born charges and the vibrations at Γ, at 0 K", "program": "dft", "known_error": "In our tests of r²SCAN on three crystals like wurtzite, d₃₃ was 2 to 20% from the measured one, and a soft crystal's coefficients, or those whose electrons' and atoms' parts largely cancel, can be much further off."}, "notes": ["The coefficients are the independent ones of one domain, in Voigt's notation, with x along a and y in the plane of a and b. e is for a held strain, and d for a free crystal. Both change sign in the inverted crystal.", "The remaining notes are on the crystal's structure and ground state.", "The gap in r²SCAN is typically 20 to 30% too narrow, by our tests."], "values": {"largest_longitudinal_e_C_per_m2": 0.6, "largest_longitudinal_d_pC_per_N": 13.6, "largest_shear_d_pC_per_N": 23.8, "size_of_hydrostatic_d_pC_per_N": 6.4, "largest_longitudinal_g_mV_m_per_N": 125, "largest_thickness_coupling_k2_percent": 4.0, "largest_shear_thickness_coupling_k2_percent": 4.5, "largest_clamped_film_e31f_C_per_m2": 0.36, "largest_harvesting_figure_GPa": 1.2, "e_C_per_m2": {"e11": 0.15, "e12": 0.03, "e13": 0.06, "e14": -0.1, "e15": -0.21, "e16": 0.05, "e21": 0.07, "e22": -0.24, "e23": -0.15, "e24": -0.11, "e25": -0.12, "e26": -0.03, "e31": -0.08, "e32": -0.03, "e33": -0.37, "e34": -0.24, "e35": -0.03, "e36": -0.12}, "d_pC_per_N": {"d11": 1.2, "d12": 0.8, "d13": 2.0, "d14": -1.0, "d15": -22.0, "d16": 6.9, "d21": 2.4, "d22": -3.6, "d23": -0.7, "d24": -3.6, "d25": -7.6, "d26": -1.6, "d31": 0.6, "d32": 0.7, "d33": -5.9, "d34": -11.9, "d35": 6.6, "d36": -5.9}}, "structure": {"cell": {"a": 6.167, "b": 6.251, "c": 6.412, "alpha": 99.25, "beta": 104.03, "gamma": 98.06}, "sites": [["Ba", "1a", 0, 0, 0], ["Ga", "1a", 0.5269, 0.3882, 0.8246], ["Ga", "1a", 0.7881, 0.527, 0.418], ["Si", "1a", 0.3709, 0.8157, 0.5566], ["S", "1a", 0.1132, 0.5954, 0.2998], ["S", "1a", 0.2443, 0.1177, 0.5805], ["S", "1a", 0.4237, 0.7284, 0.8695], ["S", "1a", 0.5669, 0.2587, 0.1388], ["S", "1a", 0.6794, 0.8636, 0.4655], ["S", "1a", 0.8668, 0.4395, 0.7527]], "relaxed_in": "r²SCAN", "starting_structure": "a calculated one from the Materials Project"}, "ground_state": {"method": "r²SCAN", "program": "dft", "energy_above_hull_meV_per_atom": 0, "magnetic_order": "none"}, "notes_on_the_results": {"notes": ["Elastic constants, with the atoms free and no field: C₁₁ = 75.1, C₁₂ = 21.5, C₁₃ = 11.2, C₂₂ = 73.5, C₂₃ = 21.6, C₃₃ = 77.2, C₄₄ = 23.4, C₅₅ = 11.5 and C₆₆ = 20.6 GPa, among others.", "The longitudinal e is largest in size along (x, y, z) = (0.24, 0.53, 0.81), at −0.60 C/m². Of that, +0.38 comes from the electrons with the atoms held, and −0.98 from the atoms' shifts.", "A plate's most nearly longitudinal thickness vibration has a coupling k² of up to 4.0%, with the plate's normal along (x, y, z) = (0.17, 0.53, 0.83). Along it, the static permittivity with the cell held is 13.0, and the stiffness against stretching is 75 GPa. A shear thickness vibration's k² is up to 4.5%, with the normal along (x, y, z) = (0.99, 0.05, −0.10). Its motion is along (x, y, z) = (0.06, −0.38, 0.93), with an e of 0.22 C/m² in size and a stiffness at zero field of 9.7 GPa. The static permittivity along that normal is 12.1.", "In a film that its substrate holds in the plane, the transverse coefficient e₃₁,f, which is the charge on its faces for a stretch in the plane, is up to 0.36 C/m² in size, with the film's normal along (x, y, z) = (0.96, −0.06, 0.27). With that normal, e₃₁,f is +0.36 C/m² for a stretch along (x, y, z) = (−0.26, −0.50, 0.82), against 0.00 for one across that. Of the +0.36, −0.41 comes from the electrons with the atoms held, and +0.77 from the atoms' shifts. The harvesting figure e₃₁,f²/ε is up to 1.2 GPa, with the normal along (x, y, z) = (0.96, −0.09, 0.26), where e₃₁,f is 0.35 C/m² in size and the film's relative permittivity is 12.3.", "In size, the largest longitudinal d is 13.6 pC/N, along (x, y, z) = (−0.74, −0.17, 0.65). The largest voltage coefficient g of a plate with electrodes on its faces, which is d over the free crystal's permittivity, both along its normal, is 125 mV m/N, along (x, y, z) = (−0.72, −0.17, 0.67). The largest shear coefficient of any cut is 23.8 pC/N in size, with the field along (x, y, z) = (0.99, 0.10, −0.06), and the shear in a plane that contains the field. The hydrostatic coefficient, which is the polarisation that an equal pressure on all sides gives, is 6.4 pC/N in size."]}, "run_times": {"this_property": ["r²SCAN DFPT Γ-point phonons, permittivity and Born charges with their ground state (10 atoms, 48 k-points, further k-points of its own for the field's response): 99 s on 4 vCPUs (Intel Xeon 6975P-C).", "r²SCAN single point with Berry-phase polarisation, 13 runs (10 atoms, 4×4×4 k-mesh): 14 to 22 s each on 4 vCPUs (AMD EPYC), summing to 3.8 min.", "Together these used 22 vCPU-minutes."]}}